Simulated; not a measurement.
{"formula": "MnSiF6", "space_group": "R-3", "property": "magnetocrystalline anisotropy and orbital moments", "method": {"name": "r²SCAN with spin–orbit coupling, in the projected form, by second variation", "program": "dft", "known_error": "On insulators with first-row d³ or high-spin d⁵ ions in our tests, it missed the measured anisotropy by up to 0.35 meV per magnetic atom. On eight of those in the DFT code, second variation missed by up to 0.13 meV, which was half of that crystal's measured value, and gave the wrong sign for one with a tiny anisotropy. r²SCAN has no unique form for spins that can tilt. On 60 random magnets with small cells, in the DFT code but with older PAW data and coarser k-meshes, the spin–orbit part in its multicollinear form, which we trust less, differed from the projected form's by a median of 21%, and had the other sign for 6. In the projected form, second variation came within 10% of self-consistent runs for 56 of the 58 of those that had both."}, "notes": ["These values belong to the calculated collinear order, which may well not be the real one, and another order would have others.", "Spin–orbit coupling is added to the collinear state by second variation. In r²SCAN the spin moments within atomic spheres are Mn ±4.29 μB. This calculation leaves out the U, so its moments and gap differ from the ground state's. Without spin–orbit coupling, and on a rough k-mesh, the gap is about 4.8 eV.", "The anisotropy is for 0 K, and includes the dipolar energy.", "The remaining notes are on the crystal's structure and ground state.", "In our tests on five chlorides and bromides, the gap in r²SCAN with a U was up to 1.5 eV too narrow. We have tested no fluoride, whose gap may be several eV too narrow.", "r²SCAN+U can choose the wrong magnetic order, or give one to a crystal that really has none."], "caution": "Some of these results are doubtful; see the notes after them.", "values": {"anisotropy_constant_MJ_per_m3": -0.14, "anisotropy_energy_meV_per_magnetic_atom": -0.086, "easy_plane_at_right_angles_to": "c", "direction_is_clear_of_the_known_error": false}, "structure": {"cell": {"a": 4.994, "c": 13.263}, "sites": [["Mn", "3a", 0, 0, 0], ["Si", "3b", 0, 0, 0.5], ["F", "18f", 0.0429, 0.4062, 0.2404]], "relaxed_in": "r²SCAN+U (U = 1.7 eV on Mn)", "starting_structure": "a calculated one, made by putting other elements into a structure from the Materials Project or the Crystallography Open Database and relaxing it with the learned potential PET-OMat"}, "ground_state": {"method": "r²SCAN+U", "program": "dft", "energy_above_hull_meV_per_atom": 0, "magnetic_order": "antiferromagnetic", "kind_of_order_is_decided_in_this_method": false}, "notes_on_the_results": {"notes": ["In the calculated order, spins are parallel out to 4.99 Å, and opposed in all of the Mn–Mn pairs at 5.28 Å and in all at 7.27 Å. The real crystal's pattern can be another.", "The spins come out lying in the plane at right angles to c. Along c they cost 0.086 meV per magnetic atom more, so K = −0.145 MJ/m³. In our tests on insulators semilocal functionals have missed by as much as this K, so which direction is easiest is in some doubt.", "In meV per magnetic atom, the energy along a less that along c is made of −0.002 from spin–orbit coupling in second variation and −0.084 from the dipolar fields between the atoms (without a sample's shape). Half the change in each element's spin–orbit energy is Mn +0.000, Si +0.000, F −0.002. That splits what two elements cause together equally between them, and would add up to the first part if second order were exact.", "Orbital moments projected on orthogonalised (Löwdin) atomic orbitals are all under 0.002 μB.", "The dipolar part is summed over the spin density of the run without spin–orbit coupling. It leaves out each atom's field on itself, taking an atom to be all the points that lie nearest to it. With touching spheres as the atoms, it would be −0.085 meV per magnetic atom, in place of −0.084.", "In its projected form, r²SCAN sees the spin density only along the direction that is being tested, so a tilt of the spins away from that direction has no exchange field.", "The finest k-mesh has 392 points, with a smearing of 0.05 eV. The directions are compared by their free energies at that smearing. The PAW data and the cutoff, of 627 eV, are the defaults of the DFT code.", "The remaining notes are on the crystal's structure and ground state.", "The magnetic order is undecided, since the lowest states are too close to rank with confidence.", "The gap depends on the order: in r²SCAN+U and on the same k-points, another state, with a net moment of 5.0 μB per formula unit, has a gap that is 0.37 eV narrower."]}, "run_times": {"this_property": ["r²SCAN single point (16 atoms, 49 k-points, spin-polarised): 12 s on 4 vCPUs (Intel Xeon).", "NumPy and SciPy, dipolar sum over the spin density: 13 s on 4 vCPUs (Intel Xeon).", "r²SCAN single point with force-theorem magnetic anisotropy, continued from the converged state, 2 runs (16 atoms, 49 k-points, spin-polarised): 65 s and 3.1 min (392-point k-mesh for the non-self-consistent bands) on 4 vCPUs (Intel Xeon).", "Together these used 18 vCPU-minutes."]}}